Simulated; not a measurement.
{"formula": "K6Be4O(CO3)6", "space_group": "R-3", "property": "electric field gradients and quadrupole couplings", "method": {"name": "r²SCAN", "program": "dft", "known_error": "In our tests on 74 crystals, 83 quadrupole couplings of various elements lay typically 10% from the measured ones, and within 25% four times in five, though small ones can be far off."}, "notes": ["The gradients are for atoms at rest. Vzz is the tensor's principal value of largest size. A coupling is the size of eQVzz/h, for the isotope's tabulated quadrupole moment Q (Stone, IAEA, INDC(NDS)-0833, 2021). A site's number counts its element's sites in the structure's order.", "The remaining notes are on the crystal's structure and ground state.", "The gap in r²SCAN is typically 20 to 30% too narrow, by our tests."], "structure": {"cell": {"a": 14.208, "c": 16.963}, "sites": [["K", "18f", 0.0302, 0.4563, 0.1074], ["K", "18f", 0.0468, 0.4483, 0.6286], ["Be", "6c", 0, 0, 0.1561], ["Be", "18f", 0.0316, 0.1209, 0.2859], ["C", "18f", 0.0191, 0.8289, 0.8509], ["C", "18f", 0.0512, 0.2018, 0.6368], ["O", "6c", 0, 0, 0.2547], ["O", "18f", 0.0281, 0.1994, 0.2177], ["O", "18f", 0.0372, 0.7643, 0.8901], ["O", "18f", 0.0395, 0.8477, 0.3241], ["O", "18f", 0.0482, 0.9253, 0.8778], ["O", "18f", 0.0471, 0.8804, 0.6435], ["O", "18f", 0.0509, 0.4579, 0.2609]], "relaxed_in": "r²SCAN", "starting_structure": "a measured one from the Crystallography Open Database"}, "values": {"sites": {"K1": {"Vzz_1e21_V_per_m2": 1.33, "asymmetry": 0.62, "Vzz_axis": "at 78° to its shortest bond (to O)", "isotope": "39K", "quadrupole_coupling_size_MHz": 1.94, "highest_NQR_line_MHz": 1.03}, "K2": {"Vzz_1e21_V_per_m2": -2.12, "asymmetry": 0.36, "Vzz_axis": "at 28° to its shortest bond (to O)", "isotope": "39K", "quadrupole_coupling_size_MHz": 3.09, "highest_NQR_line_MHz": 1.58}, "Be1": {"Vzz_1e21_V_per_m2": 0.113, "asymmetry": 0.0, "isotope": "9Be", "quadrupole_coupling_size_MHz": 0.145, "highest_NQR_line_MHz": 0.073}, "Be2": {"Vzz_1e21_V_per_m2": 0.038, "asymmetry": 0.52, "isotope": "9Be", "quadrupole_coupling_size_MHz": 0.048, "highest_NQR_line_MHz": 0.025}, "C1": {"Vzz_1e21_V_per_m2": 2.88, "asymmetry": 0.48}, "C2": {"Vzz_1e21_V_per_m2": 2.88, "asymmetry": 0.47}, "O1": {"Vzz_1e21_V_per_m2": -0.36, "asymmetry": 0.0, "isotope": "17O", "quadrupole_coupling_size_MHz": 0.221, "highest_NQR_line_MHz": 0.066}, "O2": {"Vzz_1e21_V_per_m2": 12.9, "asymmetry": 0.6, "isotope": "17O", "quadrupole_coupling_size_MHz": 7.97, "highest_NQR_line_MHz": 2.25}, "O3": {"Vzz_1e21_V_per_m2": -13.2, "asymmetry": 0.71, "isotope": "17O", "quadrupole_coupling_size_MHz": 8.16, "highest_NQR_line_MHz": 2.26}, "O4": {"Vzz_1e21_V_per_m2": 12.8, "asymmetry": 0.55, "isotope": "17O", "quadrupole_coupling_size_MHz": 7.9, "highest_NQR_line_MHz": 2.25}, "O5": {"Vzz_1e21_V_per_m2": 12.7, "asymmetry": 0.62, "isotope": "17O", "quadrupole_coupling_size_MHz": 7.88, "highest_NQR_line_MHz": 2.22}, "O6": {"Vzz_1e21_V_per_m2": 12.6, "asymmetry": 0.62, "isotope": "17O", "quadrupole_coupling_size_MHz": 7.82, "highest_NQR_line_MHz": 2.21}, "O7": {"Vzz_1e21_V_per_m2": -13.4, "asymmetry": 0.68, "isotope": "17O", "quadrupole_coupling_size_MHz": 8.27, "highest_NQR_line_MHz": 2.31}}}, "ground_state": {"method": "r²SCAN", "program": "dft", "energy_above_hull_meV_per_atom": 0, "magnetic_order": "none"}, "run_times": {"this_property": ["r²SCAN single point with electric field gradients (70 atoms, 54 k-points): 21 s on 16 vCPUs (AMD EPYC)."]}}